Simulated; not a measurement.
{"formula": "Dy3SnC", "space_group": "Pm-3m", "property": "optical response and colour of a metal", "method": {"name": "r²SCAN", "program": "our DFT code", "known_error": "In our tests on 21 metals, its reflectance near 633 nm missed the measured one by 4 percentage points in the median, but by 19 to 28 in copper, TiN and AuAl₂, and in an earlier test by 38 in VN."}, "notes": ["The spectrum is that of independent particles, without local fields or spin–orbit coupling. The free electrons' damping isn't calculated, but taken as 0.1 eV. The transitions between bands are smeared by 0.1 eV, and their lifetimes, which would smooth peaks and dips, are left out.", "A reflectance is a flat surface's at normal incidence, and the colour is that of its mirror reflection in daylight. They and ε are means over polarisations. The film is free-standing and has that mean ε, and the sunlight is AM1.5G. The sphere is far smaller than the wavelength, and a value for a range is a mean over photon energy. The dip is the lowest clear local minimum from 390 to 750 nm, and its place is only rough.", "The 4f electrons of Dy are held in the core, so every transition from or to them is missing.", "The lowest plasmon is taken as the first energy at which ε₁ rises through zero with an ε₂ under 2, or under 5 if that zero is sharp. The strongest peak of energy loss can lie far higher.", "The remaining notes are on the crystal's structure and ground state.", "Dy is calculated as trivalent, with its 4f electrons held in the core, so their moment and levels are left out. Its PAW file is pslibrary's, regenerated with an added f projector that was set by agreement with VASP.", "The ground state's values with spin–orbit coupling are our DFT code's without it, plus the changes that VASP finds in r²SCAN, since our DFT code can't add it with our PAW files that hold 4f electrons in the core."], "values": {"unscreened_plasma_energy_of_free_electrons_eV": 3.28, "lowest_plasmon_eV": 0.67, "interband_onset_eV": 0.66, "width_of_clear_window_above_plasmon_eV": 0.0, "reflectance_percent": {"450 nm": 37, "550 nm": 46, "633 nm": 49, "650 nm": 49}, "permittivity_at_633_nm": {"ε1": 5.6, "ε2": 19}, "dip_in_reflectance": {"wavelength_nm": 440, "reflectance_percent": 37}, "interband_ε2": {"0.5 eV": 0.04, "0.75 eV": 2.0, "1 eV": 8.5, "1.25 eV": 17, "1.5 eV": 18, "2 eV": 19, "3 eV": 11, "5 eV": 6.2}, "colour_CIELAB": {"L*": 74, "a*": 1, "b*": 9, "C*": 9}, "sunlight_absorbed_by_an_opaque_piece_percent": 55, "daylight_through_a_10_nm_film_percent": 29, "absorption_of_a_small_sphere_in_water_um2_per_um3": {"400 to 700 nm": 14, "700 to 1350 nm": 4.0}, "mean_interband_ε2_from_800_to_2500_nm": 9.5}, "structure": {"cell": {"a": 4.87}, "sites": [["Dy", "3c", 0, 0.5, 0.5], ["Sn", "1a", 0, 0, 0], ["C", "1b", 0.5, 0.5, 0.5]], "relaxed_in": "r²SCAN", "starting_structure": "a calculated one from the Materials Project"}, "ground_state": {"method": "r²SCAN", "program": "our DFT code", "energy_above_hull_meV_per_atom": 0, "magnetic_order_without_4f_moments": "none"}, "notes_on_the_results": {"notes": ["With the transitions between bands, the lowest plasmon lies at 0.67 eV, where the mean ε₁ rises through zero and ε₂, with the free electrons' part, is 4.6. With such a loss a zero counts only if its width is under a fifth of its energy, and this one's width is 0.11 eV, which depends on the assumed damping.", "Up to 8 eV, the mean ε₂ of the transitions between bands has local peaks of 20 at 1.7 eV, 21 at 3.6 eV and 8.5 at 5.4 eV. It first reaches 1 at 0.66 eV. It is over 1 at the plasmon, so no clear window, in which it would stay under 1, opens there.", "Between 0.5 and 5 eV, a small sphere of it in water absorbs with its most prominent peak at 4.74 eV, where its cross-section for each volume is 84 μm² per μm³ and ε is −2.7 + 6.0i. The sphere's plasmon needs ε₁ near −3.5 and a small ε₂."]}, "run_times": {"this_property": ["Our DFT code, r²SCAN single point with independent-particle optics (5 atoms, 500 k-points, 48 empty bands): 62 s on 4 vCPUs (AMD EPYC)."]}}